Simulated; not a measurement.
{"formula": "C18H12N2NiS2", "space_group": "P2_1/c", "property": "magnetic ground state among collinear orders", "method": {"name": "r²SCAN+rVV10", "program": "dft", "known_error": "On insulators without a U in our tests, it told rightly whether a magnet has a net moment or is an antiferromagnet in 124 of 135, missed measured ordered moments by 0.4 μB on average, and gave an order to 9 of 22 that really have none. Its competing phases and elements may have used any of our builds. Put on one zero, their energies agreed within 0.13 meV per atom in nine of ten, but about one magnetic run in fifty ended in another state."}, "notes": ["The moments are spins alone, and a site's is that within a sphere whose radius is about 0.4 of its atom's shortest bond.", "Without a U, the gap in r²SCAN+rVV10 of a compound with moments on an open d shell can be several times too narrow."], "caution": "Some of these results are doubtful; see the notes after them.", "structure": {"cell": {"a": 3.617, "b": 14.751, "c": 12.673, "beta": 91.78}, "sites": [["N", "4e", 0.0721, 0.1143, 0.0892], ["H", "4e", 0.0266, 0.1875, 0.7897], ["H", "4e", 0.21, 0.6693, 0.8962], ["H", "4e", 0.1911, 0.6977, 0.5176], ["H", "4e", 0.3321, 0.2131, 0.4254], ["H", "4e", 0.3007, 0.0522, 0.6643], ["H", "4e", 0.3658, 0.5664, 0.029], ["Ni", "2a", 0, 0, 0], ["C", "4e", 0.0433, 0.2425, 0.7332], ["C", "4e", 0.0737, 0.6936, 0.4379], ["C", "4e", 0.0865, 0.7323, 0.869], ["C", "4e", 0.2066, 0.1745, 0.2645], ["C", "4e", 0.2271, 0.1042, 0.1879], ["C", "4e", 0.3522, 0.1594, 0.3675], ["C", "4e", 0.4149, 0.0216, 0.2134], ["C", "4e", 0.4468, 0.51, 0.1842], ["C", "4e", 0.482, 0.5781, 0.1077], ["S", "4e", 0.4815, 0.5579, 0.6141]], "relaxed_in": "r²SCAN+rVV10", "starting_structure": "a measured one from the Crystallography Open Database"}, "values": {"magnetic_order": "ferromagnetic", "kind_of_order_is_decided_in_this_method": false, "net_moment_μB_per_formula_unit": 2.0, "magnetisation_T": 0.069, "site_moments_μB": {"N": 0.03, "Ni": 1.43, "S": 0.07}, "list_of_orders": [{"order": "spins opposed in none of the Ni–Ni pairs at 3.62 Å and all at 9.72 Å", "energy_meV_per_magnetic_atom": -0.1}, {"order": "spins opposed in none of the Ni–Ni pairs at 3.62 Å and half at 9.72 Å", "energy_meV_per_magnetic_atom": 0.0}, {"order": "parallel spins", "energy_meV_per_magnetic_atom": 0}, {"order": "spins opposed in all of the Ni–Ni pairs at 3.62 Å and all at 9.72 Å", "energy_meV_per_magnetic_atom": 14.3}]}, "ground_state": {"method": "r²SCAN+rVV10", "program": "dft", "energy_above_hull_meV_per_atom": 180}, "notes_on_the_results": {"notes": ["By their coarse meshes of k-points, the list's energies can be several meV off.", "Its volume ends 5% smaller than in the measured structure from which it began. The calculation leaves out thermal and zero-point expansion.", "The magnetic order is undecided, since the lowest states are too close to rank with confidence. One of them has opposed spins and no net moment, and the values are for another.", "This is the lowest state found from seven collinear starts. The list's distances and energies, per Ni, are from rougher runs with fewer k-points, on the structure relaxed from parallel spins. With the full k-points, and relaxed only where that promised a gain, the best other state lies within 0.1 meV per Ni of it. The gap depends on the order: in r²SCAN+rVV10 and on the same k-points, another state, with opposed spins and no net moment, has a gap that is 0.08 eV wider. The list leaves out further states, from +14.4 up."]}}